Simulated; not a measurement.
{"series": "Wet etching by oxalic acid, with 3 further water molecules: M(OH)₂(H₂O)–OM(OH)₂(H₂O)", "what_changes": "the element M", "about": "These values are gathered from the members' own records, and the series may have further members that aren't given here. A pair of members is compared in the methods that have both. The methods disagree on it if two put it in opposite orders, each by more than any stated margin, and it's otherwise too close to tell if one is within that margin. Signs are counted likewise. A percentage is null where the mean size is within the margin. Agreement between methods doesn't show that they're right.", "quantities": [{"quantity": "the free-energy barrier at 25 °C, in kJ/mol, as the largest rise from the separate reactants, their complex or an intermediate", "methods_and_checks": ["Each cluster is a free molecule, whose name gives the bond that breaks after a dash, or as atoms 1 and 2 of its SMILES, and one step's rate isn't a film's etch rate. The functionals' values are def2-TZVPD single points by PySCF 2.15.1, in SMD water unless another continuum is named, on B3LYP-D4's structures, which a learned potential proposed, and with B3LYP-D4's vibrations. Any CCSD(T) is Psi4 1.11's DLPNO, with MP2's correction to the basis limit and ωB97M-V's solvation. The separate reactants are the cluster alone, and the etchant with its waters, each at 1 mol/L but for water, which is pure. Every method's barrier is along the path whose top is the lowest found by ωB97M-V, though it may start from a minimum beside that path, and every method's highest free energy is on that same path, which needn't be the lowest by the other methods. These calculations missed their check against measurements. ωB97M-V's barriers are 13 kJ/mol (17%) off on average for molecules in water, and order 49 of 53 clearly different pairs rightly, but its differences are about as far off as the measured ones are large. Against films' etch rates it's 27 kJ/mol (30%) off for Si, Ge and their compounds, and 44 (54%) too low for metals' oxides. It orders only 24 of 35 clear pairs of films rightly, and wrongly makes nitride faster than silica in dilute HF, and Ge slower than Si in H₂O₂.", "A metal starts with at most four neighbours here, fewer than it has in many solids, and so may react far more easily than its film. Its levels include its uptake of water, which is taken to be fast, so they aren't like for like with a nonmetal's. It can take up only the case's own few waters, which it shares with any second metal, so it may still have too few."], "members": [{"member": "Al(OH)₂(H₂O)–OAl(OH)₂(H₂O)", "note": "Binding first. The cluster's form has OH(Al) and OH(Al)(Al) in place of the named form's O(Al)(Al) and OH₂(Al), since none was found that is clearly lower by ωB97M-V.", "ωB97M-V": 78.7, "PBE0-D3(BJ)": 73.5, "r²SCAN-D4": 72.4, "LC-ωPBE-D3(BJ)": 80.2, "ωB97M-V in C-PCM": 85.4}, {"member": "Ga(OH)₂(H₂O)–OGa(OH)₂(H₂O)", "note": "Binding first. The cluster's form has OH(Ga) and OH(Ga)(Ga) in place of the named form's O(Ga)(Ga) and OH₂(Ga), since none was found that is clearly lower by ωB97M-V.", "ωB97M-V": 60.6, "PBE0-D3(BJ)": 51.7, "r²SCAN-D4": 54.5, "LC-ωPBE-D3(BJ)": 56.1, "ωB97M-V in C-PCM": 63.7}, {"member": "In(OH)₂(H₂O)–OIn(OH)₂(H₂O)", "note": "Binding first. The cluster's form has OH(In) and OH(In)(In) in place of the named form's O(In)(In) and OH₂(In), since none was found that is clearly lower by ωB97M-V.", "ωB97M-V": 54.3, "PBE0-D3(BJ)": 50.5, "r²SCAN-D4": 51.3, "LC-ωPBE-D3(BJ)": 56.5, "ωB97M-V in C-PCM": 56.2}], "agreement": {"margin": 4.0, "all methods": {"on_each_member's_sign": {"agree": 3, "disagree": 0}, "on_each_pair's_order": {"agree": 2, "disagree": 0, "too_close_to_tell": 1}}, "PBE0-D3(BJ) against ωB97M-V": {"on_each_member's_sign": {"agree": 3, "disagree": 0}, "on_each_pair's_order": {"agree": 2, "disagree": 0, "too_close_to_tell": 1}, "mean_difference": -5.97, "mean_absolute_difference_as_percent_of_the_mean_size": 9.2, "mean_absolute_difference_in_changes_between_members_as_percent_of_their_mean_size": 20.9}, "r²SCAN-D4 against ωB97M-V": {"on_each_member's_sign": {"agree": 3, "disagree": 0}, "on_each_pair's_order": {"agree": 2, "disagree": 0, "too_close_to_tell": 1}, "mean_difference": -5.13, "mean_absolute_difference_as_percent_of_the_mean_size": 8.0, "mean_absolute_difference_in_changes_between_members_as_percent_of_their_mean_size": 13.5}, "LC-ωPBE-D3(BJ) against ωB97M-V": {"on_each_member's_sign": {"agree": 3, "disagree": 0}, "on_each_pair's_order": {"agree": 2, "disagree": 0, "too_close_to_tell": 1}, "mean_difference": -0.267, "mean_absolute_difference_as_percent_of_the_mean_size": 4.2, "mean_absolute_difference_in_changes_between_members_as_percent_of_their_mean_size": 27.5}, "ωB97M-V in C-PCM against ωB97M-V": {"on_each_member's_sign": {"agree": 3, "disagree": 0}, "on_each_pair's_order": {"agree": 3, "disagree": 0}, "mean_difference": 3.9, "mean_absolute_difference_as_percent_of_the_mean_size": 6.0, "mean_absolute_difference_in_changes_between_members_as_percent_of_their_mean_size": 19.7}}}, {"quantity": "the path's highest free energy above the separate reactants at 25 °C, in kJ/mol", "methods_and_checks": ["Each cluster is a free molecule, whose name gives the bond that breaks after a dash, or as atoms 1 and 2 of its SMILES, and one step's rate isn't a film's etch rate. The functionals' values are def2-TZVPD single points by PySCF 2.15.1, in SMD water unless another continuum is named, on B3LYP-D4's structures, which a learned potential proposed, and with B3LYP-D4's vibrations. Any CCSD(T) is Psi4 1.11's DLPNO, with MP2's correction to the basis limit and ωB97M-V's solvation. The separate reactants are the cluster alone, and the etchant with its waters, each at 1 mol/L but for water, which is pure. Every method's barrier is along the path whose top is the lowest found by ωB97M-V, though it may start from a minimum beside that path, and every method's highest free energy is on that same path, which needn't be the lowest by the other methods. These calculations missed their check against measurements. ωB97M-V's barriers are 13 kJ/mol (17%) off on average for molecules in water, and order 49 of 53 clearly different pairs rightly, but its differences are about as far off as the measured ones are large. Against films' etch rates it's 27 kJ/mol (30%) off for Si, Ge and their compounds, and 44 (54%) too low for metals' oxides. It orders only 24 of 35 clear pairs of films rightly, and wrongly makes nitride faster than silica in dilute HF, and Ge slower than Si in H₂O₂.", "A metal starts with at most four neighbours here, fewer than it has in many solids, and so may react far more easily than its film. Its levels include its uptake of water, which is taken to be fast, so they aren't like for like with a nonmetal's. It can take up only the case's own few waters, which it shares with any second metal, so it may still have too few."], "members": [{"member": "Al(OH)₂(H₂O)–OAl(OH)₂(H₂O)", "ωB97M-V": -16.6, "PBE0-D3(BJ)": -9.4, "r²SCAN-D4": -24.0, "LC-ωPBE-D3(BJ)": -13.7, "ωB97M-V in C-PCM": -9.9}, {"member": "Ga(OH)₂(H₂O)–OGa(OH)₂(H₂O)", "ωB97M-V": -19.4, "PBE0-D3(BJ)": -5.7, "r²SCAN-D4": -30.0, "LC-ωPBE-D3(BJ)": -4.6, "ωB97M-V in C-PCM": -9.4}, {"member": "In(OH)₂(H₂O)–OIn(OH)₂(H₂O)", "ωB97M-V": -90.4, "PBE0-D3(BJ)": -73.7, "r²SCAN-D4": -98.4, "LC-ωPBE-D3(BJ)": -81.9, "ωB97M-V in C-PCM": -85.7}], "agreement": {"margin": 4.0, "all methods": {"on_each_member's_sign": {"agree": 3, "disagree": 0}, "on_each_pair's_order": {"agree": 2, "disagree": 1}}, "PBE0-D3(BJ) against ωB97M-V": {"on_each_member's_sign": {"agree": 3, "disagree": 0}, "on_each_pair's_order": {"agree": 2, "disagree": 0, "too_close_to_tell": 1}, "mean_difference": 12.5, "mean_absolute_difference_as_percent_of_the_mean_size": 29.7, "mean_absolute_difference_in_changes_between_members_as_percent_of_their_mean_size": 12.9}, "r²SCAN-D4 against ωB97M-V": {"on_each_member's_sign": {"agree": 3, "disagree": 0}, "on_each_pair's_order": {"agree": 2, "disagree": 0, "too_close_to_tell": 1}, "mean_difference": -8.67, "mean_absolute_difference_as_percent_of_the_mean_size": 20.6, "mean_absolute_difference_in_changes_between_members_as_percent_of_their_mean_size": 4.3}, "LC-ωPBE-D3(BJ) against ωB97M-V": {"on_each_member's_sign": {"agree": 3, "disagree": 0}, "on_each_pair's_order": {"agree": 2, "disagree": 0, "too_close_to_tell": 1}, "mean_difference": 8.73, "mean_absolute_difference_as_percent_of_the_mean_size": 20.7, "mean_absolute_difference_in_changes_between_members_as_percent_of_their_mean_size": 16.1}, "ωB97M-V in C-PCM against ωB97M-V": {"on_each_member's_sign": {"agree": 3, "disagree": 0}, "on_each_pair's_order": {"agree": 2, "disagree": 0, "too_close_to_tell": 1}, "mean_difference": 7.13, "mean_absolute_difference_as_percent_of_the_mean_size": 16.9, "mean_absolute_difference_in_changes_between_members_as_percent_of_their_mean_size": 7.2}}}, {"quantity": "the free energy of the whole reaction with the neutral reagent, between separate molecules with no explicit water at 25 °C, in kJ/mol", "methods_and_checks": ["Each cluster is a free molecule, whose name gives the bond that breaks after a dash, or as atoms 1 and 2 of its SMILES, and one step's rate isn't a film's etch rate. The functionals' values are def2-TZVPD single points by PySCF 2.15.1, in SMD water unless another continuum is named, on B3LYP-D4's structures, which a learned potential proposed, and with B3LYP-D4's vibrations. Any CCSD(T) is Psi4 1.11's DLPNO, with MP2's correction to the basis limit and ωB97M-V's solvation. The separate reactants are the cluster alone, and the etchant with its waters, each at 1 mol/L but for water, which is pure.", "Against eight measured equilibria, ωB97M-V's net reactions are 28 kJ/mol (109%) too favourable for the four in which HF replaces a borate's OH, and 6 (47%) off on average for the rest."], "members": [{"member": "Al(OH)₂(H₂O)–OAl(OH)₂(H₂O)", "note": "The form of [OH][Al]([OH])(<-[OH2])[O][Al]([OH])([OH])<-[OH2] that is used has OH(Al) and OH(Al)(Al) in place of the named form's O(Al)(Al) and OH₂(Al), since none was found that is clearly lower by ωB97M-V.", "ωB97M-V": 14.6, "PBE0-D3(BJ)": 17.2, "r²SCAN-D4": 18.2, "LC-ωPBE-D3(BJ)": 17.2, "CCSD(T)": 16.6, "ωB97M-V in C-PCM": 20.9}, {"member": "Ga(OH)₂(H₂O)–OGa(OH)₂(H₂O)", "note": "The form of [OH][Ga]([OH])(<-[OH2])[O][Ga]([OH])([OH])<-[OH2] that is used has OH(Ga) and OH(Ga)(Ga) in place of the named form's O(Ga)(Ga) and OH₂(Ga), since none was found that is clearly lower by ωB97M-V.", "ωB97M-V": 13.2, "PBE0-D3(BJ)": 15.8, "r²SCAN-D4": 17.1, "LC-ωPBE-D3(BJ)": 16.6, "CCSD(T)": 12.5, "ωB97M-V in C-PCM": 20.2}, {"member": "In(OH)₂(H₂O)–OIn(OH)₂(H₂O)", "note": "The form of [OH][In]([OH])(<-[OH2])[O][In]([OH])([OH])<-[OH2] that is used has OH(In) and OH(In)(In) in place of the named form's O(In)(In) and OH₂(In), since none was found that is clearly lower by ωB97M-V.", "ωB97M-V": -10.2, "PBE0-D3(BJ)": -9.4, "r²SCAN-D4": -6.4, "LC-ωPBE-D3(BJ)": -9.5, "CCSD(T)": -10.6, "ωB97M-V in C-PCM": 0.1}], "agreement": {"margin": 4.0, "all methods": {"on_each_member's_sign": {"agree": 2, "disagree": 0, "too_close_to_tell": 1}, "on_each_pair's_order": {"agree": 2, "disagree": 0, "too_close_to_tell": 1}}, "PBE0-D3(BJ) against ωB97M-V": {"on_each_member's_sign": {"agree": 3, "disagree": 0}, "on_each_pair's_order": {"agree": 2, "disagree": 0, "too_close_to_tell": 1}, "mean_difference": 2.0, "mean_absolute_difference_as_percent_of_the_mean_size": 15.8, "mean_absolute_difference_in_changes_between_members_as_percent_of_their_mean_size": 7.3}, "r²SCAN-D4 against ωB97M-V": {"on_each_member's_sign": {"agree": 3, "disagree": 0}, "on_each_pair's_order": {"agree": 2, "disagree": 0, "too_close_to_tell": 1}, "mean_difference": 3.77, "mean_absolute_difference_as_percent_of_the_mean_size": 29.7, "mean_absolute_difference_in_changes_between_members_as_percent_of_their_mean_size": 1.2}, "LC-ωPBE-D3(BJ) against ωB97M-V": {"on_each_member's_sign": {"agree": 3, "disagree": 0}, "on_each_pair's_order": {"agree": 2, "disagree": 0, "too_close_to_tell": 1}, "mean_difference": 2.23, "mean_absolute_difference_as_percent_of_the_mean_size": 17.6, "mean_absolute_difference_in_changes_between_members_as_percent_of_their_mean_size": 10.9}, "CCSD(T) against ωB97M-V": {"on_each_member's_sign": {"agree": 3, "disagree": 0}, "on_each_pair's_order": {"agree": 2, "disagree": 0, "too_close_to_tell": 1}, "mean_difference": 0.3, "mean_absolute_difference_as_percent_of_the_mean_size": 8.2, "mean_absolute_difference_in_changes_between_members_as_percent_of_their_mean_size": 10.9}, "ωB97M-V in C-PCM against ωB97M-V": {"on_each_member's_sign": {"agree": 2, "disagree": 0, "too_close_to_tell": 1}, "on_each_pair's_order": {"agree": 2, "disagree": 0, "too_close_to_tell": 1}, "mean_difference": 7.87, "mean_absolute_difference_as_percent_of_the_mean_size": 62.1, "mean_absolute_difference_in_changes_between_members_as_percent_of_their_mean_size": 16.1}}}]}